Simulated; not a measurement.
{"formula": "Sr2AcRuO6", "space_group": "P2_1/c", "property": "Bader charges", "method": {"name": "r²SCAN, with Bader's analysis of the density", "program": "our DFT code", "known_error": "In our tests on over 100 crystals, our DFT code's and VASP's mean charges of an element differed by 0.01 e in the median, and by about 0.3 e at most, in perchlorates, where our DFT code's match a calculation with all the electrons."}, "notes": ["A Bader charge is not an oxidation state: in a salt it's usually smaller, and in an alloy it also counts how the atoms share the space.", "Our own script averages the atoms' charges, and gives any maximum of the density on a bond between two like atoms of a non-metal or metalloid to those atoms.", "The values leave out spin–orbit coupling.", "The remaining notes are on the crystal's structure and ground state.", "The magnetic orders were compared without spin–orbit coupling, which is strong on Ru, and can change which is lowest.", "r²SCAN can choose the wrong magnetic order, or give one to a crystal that really has none."], "caution": "The crystal's structure or ground state is in some doubt; see the notes after the results.", "structure": {"cell": {"a": 5.893, "b": 6.098, "c": 10.221, "beta": 124.25}, "sites": [["Sr", "4e", 0.265, 0.0499, 0.7484], ["Ac", "2a", 0, 0, 0], ["Ru", "2d", 0.5, 0, 0.5], ["O", "4e", 0.1779, 0.0443, 0.2814], ["O", "4e", 0.2814, 0.6793, 0.0494], ["O", "4e", 0.3916, 0.2339, 0.0633]], "relaxed_in": "r²SCAN", "starting_structure": "a calculated one from the Alexandria database"}, "values": {"mean_charges_e": {"Sr": 1.61, "Ac": 2.21, "Ru": 2.15, "O": -1.26}, "mean_basin_volumes_Å3": {"Sr": 17.0, "Ac": 21.0, "Ru": 9.9, "O": 14.5}}, "ground_state": {"method": "r²SCAN", "program": "our DFT code", "energy_above_hull_meV_per_atom": 57, "magnetic_order": "antiferromagnetic"}, "notes_on_the_results": {"notes": ["The remaining notes are on the crystal's structure and ground state.", "Without a U, the gap in r²SCAN of a compound with moments on an open d shell can be several times too narrow."]}, "run_times": {"this_property": ["Our DFT code, r²SCAN single point with Bader charges (20 atoms, 126 k-points, spin-polarised): 1.9 min on 16 vCPUs (Intel Xeon)."]}}